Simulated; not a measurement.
{"formula": "TiTa2Ir3", "space_group": "Cmmm", "property": "Mössbauer parameters", "of": {"nucleus": "193Ir"}, "method": {"name": "r²SCAN", "program": "dft", "known_error": "These runs use's own PAW data, which differ from the ground state's."}, "notes": ["Spin–orbit coupling is left out, which can move the gradients at and beside Ta and Ir. In our tests it moved some heavy elements' by next to nothing, and Bi's in Bi₂Se₃ by over half."], "caution": "Some of these results are doubtful; see the notes after them.", "structure": {"cell": {"a": 4.095, "b": 12.273, "c": 7.422}, "sites": [["Ti", "4i", 0, 0.3304, 0], ["Ta", "2a", 0, 0, 0], ["Ta", "2d", 0, 0, 0.5], ["Ta", "4j", 0, 0.3339, 0.5], ["Ir", "4l", 0, 0.5, 0.2375], ["Ir", "8n", 0, 0.167, 0.2379]], "relaxed_in": "r²SCAN", "starting_structure": "a calculated one from the Alexandria database"}, "values": {"sites": {"Ir1": {"isomer_shift_mm_per_s": 1.04, "quadrupole_splitting_mm_per_s": -0.19}, "Ir2": {"isomer_shift_mm_per_s": 1.06, "quadrupole_splitting_mm_per_s": -0.19, "Vzz_1e21_V_per_m2": -1.2, "asymmetry": 0.55, "Vzz_axis": "at 62° to its shortest bond (to Ti)"}}, "mean_isomer_shift_mm_per_s": 1.05}, "ground_state": {"method": "r²SCAN", "program": "dft", "energy_above_hull_meV_per_atom": 26, "magnetic_order": "none"}, "notes_on_the_results": {"notes": ["The parameters are for atoms at rest. Velocities are for the γ ray of 73 keV. The splitting has the sign of eQVzz, for the ground level's tabulated quadrupole moment Q of +751 mb (Stone, IAEA, INDC(NDS)-0833, 2021). A site's number counts its element's sites in the structure's order.", "At Ir1, a coarser mesh of k-points changes the quadrupole splitting by 0.05 mm/s.", "So its gradient, in 10²¹ V/m², isn't given as a value: Vzz = −1.14 along a and η = 0.73.", "At Ir2, a coarser mesh of k-points changes the quadrupole splitting by 0.04 mm/s.", "By Löwdin's projections in the DFT code, Ir1's d orbitals hold 7.93 electrons, and dxy + dx²−y² − (dxz + dyz)/2 − dz² is +0.03, with z along the axis of Vzz; Ir2's d orbitals hold 7.94 electrons, and dxy + dx²−y² − (dxz + dyz)/2 − dz² is +0.03, with z along the axis of Vzz. These counts move charge from anions to cations, so they compare only between sites with like neighbours, and to about 0.03 electron. A positive imbalance makes Vzz more positive, but uneven p orbitals, which aren't counted, often outweigh it.", "The isomer shift is against Ir metal, from the density at the nucleus by a straight line that is fitted to the measured shifts of 7 sites. So few sites make the known error itself unsure, and five of them are complex ions, which we calculated in salts of our own choice."]}, "run_times": {"this_property": ["r²SCAN single point with electric field gradients (12 atoms, 1,120 k-points): 1.9 min on 4 vCPUs (Intel Xeon).", "r²SCAN single point with electric field gradients on a coarser k-mesh as a check (12 atoms, 480 k-points): 41 s on 4 vCPUs (Intel Xeon).", "r²SCAN single point (12 atoms, 480 k-points): 51 s on 4 vCPUs (AMD EPYC).", "Together these used 14 vCPU-minutes."]}}